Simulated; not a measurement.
{"formula": "LaNiPdSn2", "space_group": "P4/nmm", "property": "optical response and colour of a metal", "method": {"name": "r²SCAN", "program": "dft", "known_error": "In our tests on 21 metals, its reflectance near 633 nm missed the measured one by 4 percentage points in the median, but by 19 to 28 in copper, TiN and AuAl₂, and in an earlier test by 38 in VN."}, "notes": ["The spectrum is that of independent particles, without local fields or spin–orbit coupling. The free electrons' damping isn't calculated, but taken as 0.1 eV. The transitions between bands are smeared by 0.1 eV, and their lifetimes, which would smooth peaks and dips, are left out.", "A reflectance is a flat surface's at normal incidence, and the colour is that of its mirror reflection in daylight. They and ε are means over polarisations. The film is free-standing and has that mean ε, and the sunlight is AM1.5G. The sphere is far smaller than the wavelength, and a value for a range is a mean over photon energy. The dip is the lowest clear local minimum from 390 to 750 nm, and its place is only rough.", "r²SCAN misplaces the f levels of La, so the transitions from or to them are unreliable.", "The lowest plasmon is taken as the first energy at which ε₁ rises through zero with an ε₂ under 2, or under 5 if that zero is sharp. The strongest peak of energy loss can lie far higher. Over 8 eV ε₁ often grazes zero, so the plasmon can be many eV wide, and another zero could have counted. Its energy hasn't been tested against measurement."], "values": {"unscreened_plasma_energy_of_free_electrons_eV": 4.47, "least_unscreened_plasma_energy_over_polarisations_eV": 3.38, "polarisation_of_plasmon_and_onset": "across c", "lowest_plasmon_eV": 12.7, "interband_onset_eV": null, "reflectance_percent": {"450 nm": 37, "550 nm": 46, "633 nm": 53, "650 nm": 54}, "permittivity_at_633_nm": {"ε1": -3.9, "ε2": 12}, "dip_in_reflectance": {"wavelength_nm": 460, "reflectance_percent": 37}, "interband_ε2": {"0.5 eV": 57, "0.75 eV": 31, "1 eV": 23, "1.25 eV": 17, "1.5 eV": 19, "2 eV": 11, "3 eV": 10, "5 eV": 8.5}, "plasmonic_quality_−ε1/ε2_at_633_nm": 0.32, "colour_CIELAB": {"L*": 74, "a*": 2, "b*": 11, "C*": 11}, "sunlight_absorbed_by_an_opaque_piece_percent": 43, "daylight_through_a_10_nm_film_percent": 40, "width_of_hyperbolic_range_eV": 0.0, "absorption_of_a_small_sphere_in_water_um2_per_um3": {"400 to 700 nm": 21, "700 to 1350 nm": 7.7}, "mean_interband_ε2_from_800_to_2500_nm": 26}, "structure": {"origin_choice": 2, "cell": {"a": 4.51, "c": 10.638}, "sites": [["La", "2c", 0.25, 0.25, 0.2344], ["Ni", "2a", 0.75, 0.25, 0], ["Pd", "2c", 0.25, 0.25, 0.6393], ["Sn", "2b", 0.75, 0.25, 0.5], ["Sn", "2c", 0.25, 0.25, 0.8886]], "relaxed_in": "r²SCAN", "starting_structure": "a calculated one from the Open Quantum Materials Database"}, "ground_state": {"method": "r²SCAN", "program": "dft", "energy_above_hull_meV_per_atom": 30, "magnetic_order": "none"}, "notes_on_the_results": {"notes": ["The free electrons' plasma energy is 4.47 eV (4.9 across c and 3.4 along c). The plasmon is given for light polarised across c, where the crystal conducts best. That polarisation's ε₁ first rises through zero at 2.61 eV, but with an ε₂ of 7.7 that is too damped to count as a plasmon. The lowest zero that is sharp, or has little loss, is the plasmon at 12.70 eV.", "Up to 8 eV, the mean ε₂ of the transitions between bands has a local peak of 11 at 3.4 eV. For light polarised across c, the ε₂ of the transitions between bands is already over 1 at 0.3 eV, the lowest energy that is looked at, so no onset is given. A clear window, in which it stays under 1 just above the plasmon, is looked for only where the plasmon lies under 5 eV.", "At 633 nm, by axis, ε is −7.1 + 13i across c and 2.6 + 10i along c. Depending on the polarisation, it reflects 60% across c and 38% along c, a contrast of 22 points.", "Between 0.5 and 5 eV, a small sphere of it in water absorbs with its most prominent peak at 2.52 eV, where its cross-section for each volume is 27 μm² per μm³ and ε is −1.3 + 7.8i for the polarisation that absorbs most. By 5 eV that cross-section has risen further, to 52. The sphere's plasmon needs ε₁ near −3.5 and a small ε₂.", "From 1.68 eV to 2.61 eV, ε₁ is negative for one polarisation and positive for another, and that is the widest of several such stretches. But to count as hyperbolic it has to be larger in size than ε₂ in both, and no such range is 0.05 eV wide. Within that stretch it comes nearest at 2.24 eV, where ε is −3.6 + 10i across c and 3.7 + 10i along c.", "The remaining notes are on the crystal's structure and ground state.", "The crystal lies 30 meV per atom above another structure of this formula, one built by analogy with a form of LaNiCuSn₂, in space group P4/nmm too but with its atoms arranged differently."]}, "run_times": {"this_property": ["r²SCAN single point with independent-particle optics (10 atoms, 294 k-points, 147-point k-mesh for the optics, 184 bands, k·p interpolation between the k-points): 2.2 min on 4 vCPUs (Intel Xeon)."]}}